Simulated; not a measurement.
{"material": "amorphous SiO₂/largely crystalline HfO₂ with an oxide layer of 50% Dy and 50% Gd, at 3.6×10¹⁴ cations/cm²", "family": "thinner and thicker dipole layers between amorphous silica and largely crystalline hafnia", "design": {"dopant": "Dy", "codopant": "Gd", "share": 50, "cations": 4}, "added_cations_1e14_per_cm2": {"Dy": 1.81, "Gd": 1.81}, "method": "Learned potentials made this structure. NEP89 quenched the two films, and PET-MAD relaxed them, and then, with every mass set to 25 u, melted the middle of the stack at 5000 K, held it at 3200 K for 4.5 ps, cooled it to 1400 K in 9 ps and then to 100 K, and relaxed it. r²SCAN in VASP at 420 eV (PAW, Γ point, dipole correction) then relaxed it for up to 12 steps, towards 0.12 eV/Å. Atoms tagged 0 stayed where the potentials put them, and those tagged 2 moved as one body. A threshold shift is the vacuum step of a blank, which is the same stack with a layer of HfO₂, less this stack's. The learned potential is poor for open 4f shells, so it melted Y in place of Dy, and only the DFT relaxation tells the two apart. There Dy is trivalent, with its 4f electrons held in the core, so their levels are left out of the gap. The learned potential is poor for open 4f shells, so it melted Y in place of Gd, and only the DFT relaxation tells the two apart. There Gd is trivalent, with its 4f electrons held in the core, so their levels are left out of the gap. Our DFT code has no PAW file of Eu, Gd or Yb with 4f in the core, so VASP calculated these cells. The undoped ones are our DFT code's. The blank's layer has as many cations as this one. What HSE06 adds to the blank is taken from a blank with eight. No cell was tested for whether bonds still join the silica to the hafnia.", "check_against_measurements": "At this dose the method failed its check. With La, Al and Y, mean shifts from the blank were 0.165 V off, where predicting no shift gives 0.166, though the three came out in the measured order. From the stack with no layer, which wasn't the check's zero, they were 0.05 V off. The measured values were interpolated or scaled from other doses, and the other elements and quantities are unchecked at this one. Measured with Dy alone, in other stacks: about −0.25 V from a 1 nm cap, of which an unknown share reached the interface (Van Elshocht et al., Journal of Vacuum Science and Technology B 27, 209, 2009). Measured with Gd alone, in other stacks: about −0.35 V from a cap of unknown dose, though +0.11 V without the gate's silicon overlayer (Caraveo-Frescas et al., Applied Physics Letters, 2012).", "limits": "There is no silicon channel, gate metal or fixed charge, and the layer was put at the interface by hand. The potentials have no explicit long-range electrostatics. PET-MAD's energies favour large dipoles more than r²SCAN's do, so it probably exaggerates differences between layers. The slab's free faces can set its gap. The melt's height is fixed by an assumed volume for each oxide, which the added thickness mostly repeats.", "note": "This is one small glass. Its step scatters from glass to glass by 0.6 to 1.2 V, depending on the layer, so only the mean of many is a prediction. A state's shares are of its weight inside VASP's PAW spheres, and another division would give other shares.", "caution": "Some of these results are doubtful; see the notes after them.", "zero_of_the_shifts": "The blank only adds HfO₂ to HfO₂, which should shift nothing, yet its vacuum step lies 0.21 ± 0.05 V from that of the stack with no layer, for an unknown cause. So the zero of these shifts is unsure by about that much, and those from the blank were mostly more negative than the measured ones.", "threshold_shift_of_all_cells_V": {"mean": -0.305, "standard_error": 0.072, "cells": 127, "mean_from_the_stack_with_no_layer": -0.09}, "r2SCAN": {"vacuum_step_hafnia_less_silica_eV": -0.977, "slab_gap_eV": 4.473, "highest_filled_state_shares": {"O": 0.95, "Si": 0.0, "Hf": 0.04, "Gd": 0.0, "Dy": 0.01}, "lowest_empty_state_shares": {"O": 0.14, "Si": 0.0, "Hf": 0.86, "Gd": 0.0, "Dy": 0.0}, "threshold_shift_V": 0.057, "largest_force_left_eV_per_angstrom": 0.343, "dopants": {"Dy": {"effective_coordination_number": 5.17, "oxygen_bond_angstrom": 2.275, "share_of_its_oxygens_on_Si": 0.6, "share_of_its_oxygens_on_Hf": 0.7}, "Gd": {"effective_coordination_number": 4.81, "oxygen_bond_angstrom": 2.247, "share_of_its_oxygens_on_Si": 0.6, "share_of_its_oxygens_on_Hf": 0.5}}, "Si_O_Si_bridges": 40, "oxygens_on_one_Si": 15, "O_O_bonds": 0}, "structure_from_the_learned_potentials": {"cell_angstrom": [10.5, 10.5, 28.0], "elements": "O Si O Si O O O O O O Si O Si O O O O Si O Si O O O Si O O Si O O O O Si Si Si O O Si O Si O O O O O O O Si Si Si O Si O Si Si O Si O O O O Si O Si Si O O O O O O Si O O Hf O O Hf Hf Hf Hf O Hf O O Hf O Hf Hf Hf Hf O Hf O O O Hf O O Hf Hf O O O O O O O O O O O Hf Hf O O O O O Hf O Hf Hf O Hf Hf O O O Hf O O O O O O O Hf O O O O O O O O Gd Dy O O Gd O O Dy O", "tags": "0111001110100100101001000110011000001110001100011101000001111011111110112112122221121222211112211221122221221212112122212112111222211211111212111111111111", "positions_angstrom": [[3.092, 1.121, 7.678], [1.491, 10.416, 11.356], [5.344, 6.013, 9.805], [6.706, 8.661, 11.174], [2.183, 6.984, 5.887], [3.866, 6.94, 7.928], [1.918, 2.445, 9.542], [10.429, 6.845, 10.76], [2.952, 3.894, 13.702], [9.058, 6.115, 8.596], [4.342, 10.004, 12.36], [5.565, 9.463, 7.52], [1.804, 0.98, 8.644], [0.474, 4.626, 9.3], [3.583, 2.873, 5.864], [0.832, 9.074, 6.526], [0.592, 5.063, 14.268], [8.568, 6.41, 7.086], [1.351, 10.374, 9.744], [7.041, 9.083, 8.081], [3.903, 4.361, 8.161], [3.968, 4.072, 16.146], [1.005, 6.893, 8.199], [4.42, 4.039, 6.647], [9.868, 6.897, 6.196], [7.224, 7.102, 11.369], [6.867, 0.99, 11.68], [9.535, 0.22, 5.517], [8.294, 2.97, 8.147], [10.444, 0.41, 17.296], [5.239, 8.669, 11.906], [8.001, 0.454, 6.05], [0.483, 0.132, 6.252], [3.167, 1.306, 6.073], [6.786, 10.088, 5.312], [8.024, 4.979, 6.463], [1.718, 3.98, 10.056], [9.482, 2.743, 10.662], [10.427, 2.653, 11.975], [7.524, 7.674, 7.328], [7.779, 2.079, 5.872], [0.487, 0.898, 7.699], [6.813, 8.904, 9.617], [9.743, 2.919, 13.386], [7.997, 10.326, 7.579], [5.934, 3.531, 6.854], [3.774, 6.914, 6.283], [8.097, 3.009, 9.792], [1.792, 4.849, 13.202], [0.844, 1.298, 12.021], [7.532, 3.424, 6.795], [7.468, 4.464, 10.21], [3.947, 5.738, 9.034], [5.308, 9.598, 5.923], [4.627, 8.132, 5.572], [0.841, 7.464, 6.675], [4.285, 0.281, 5.505], [7.386, 1.916, 12.856], [7.527, 9.949, 11.767], [0.848, 9.374, 12.399], [8.016, 10.146, 15.324], [4.343, 5.45, 5.819], [0.005, 6.206, 9.314], [6.479, 5.574, 10.879], [7.143, 1.756, 10.258], [3.082, 10.279, 11.416], [1.157, 3.861, 11.742], [2.848, 5.167, 10.136], [7.089, 4.388, 14.842], [1.712, 0.873, 5.441], [3.404, 3.01, 14.994], [9.328, 0.115, 14.535], [3.941, 2.974, 20.681], [6.609, 7.933, 16.835], [3.163, 4.579, 18.996], [9.142, 8.221, 22.636], [1.404, 8.12, 16.958], [10.438, 2.97, 22.264], [2.527, 8.222, 21.163], [5.19, 2.97, 22.265], [6.662, 9.97, 20.873], [4.517, 2.765, 18.609], [5.558, 6.376, 17.899], [9.191, 6.469, 20.678], [9.192, 9.943, 18.508], [9.141, 1.223, 22.635], [10.438, 6.469, 22.263], [10.44, 9.969, 22.264], [7.775, 1.22, 21.16], [5.781, 4.866, 16.372], [2.9, 8.305, 19.012], [8.064, 2.616, 14.532], [8.922, 6.573, 14.05], [9.19, 9.969, 20.678], [3.892, 8.223, 22.639], [9.559, 5.394, 15.566], [2.505, 1.176, 19.113], [3.892, 4.727, 22.64], [2.526, 4.723, 21.164], [3.697, 6.424, 18.531], [5.231, 9.321, 17.281], [1.082, 4.72, 22.686], [3.892, 1.223, 22.638], [9.142, 4.722, 22.636], [1.413, 6.472, 20.875], [5.979, 5.118, 12.3], [9.192, 2.97, 20.677], [6.335, 8.219, 22.684], [3.886, 1.461, 17.149], [6.664, 2.97, 20.875], [7.195, 1.066, 15.577], [5.19, 9.969, 22.265], [1.601, 1.517, 17.344], [0.074, 6.186, 17.07], [6.334, 1.22, 22.686], [6.85, 9.073, 14.851], [1.413, 2.97, 20.876], [1.413, 9.972, 20.876], [7.776, 4.72, 21.16], [4.65, 2.134, 14.558], [2.525, 1.222, 21.164], [9.181, 6.626, 18.516], [10.485, 8.319, 18.489], [7.775, 8.221, 21.161], [3.936, 10.217, 18.563], [5.7, 6.744, 15.454], [2.026, 2.112, 15.404], [3.941, 9.971, 20.68], [5.189, 6.469, 22.264], [6.662, 6.47, 20.873], [3.942, 6.473, 20.68], [8.455, 4.773, 19.007], [7.859, 8.178, 18.924], [1.084, 8.22, 22.688], [0.751, 8.361, 15.081], [5.267, 1.08, 19.218], [9.082, 2.995, 18.34], [8.042, 6.381, 16.791], [2.773, 6.775, 16.851], [1.084, 1.22, 22.688], [9.059, 3.478, 16.261], [6.334, 4.719, 22.686], [8.279, 1.233, 18.955], [2.343, 9.955, 16.797], [0.492, 2.952, 18.156], [0.256, 7.305, 12.865], [1.018, 10.367, 14.483], [2.112, 6.27, 12.629], [5.297, 0.747, 11.939], [6.808, 6.525, 13.659], [8.238, 9.41, 16.781], [6.14, 3.583, 17.844], [4.969, 0.281, 15.475], [3.791, 9.905, 13.864]]}, "structure_after_r2SCAN": {"cell_angstrom": [10.5, 10.5, 28.0], "elements": "O Si O Si O O O O O O Si O Si O O O O Si O Si O O O Si O O Si O O O O Si Si Si O O Si O Si O O O O O O O Si Si Si O Si O Si Si O Si O O O O Si O Si Si O O O O O O Si O O Hf O O Hf Hf Hf Hf O Hf O O Hf O Hf Hf Hf Hf O Hf O O O Hf O O Hf Hf O O O O O O O O O O O Hf Hf O O O O O Hf O Hf Hf O Hf Hf O O O Hf O O O O O O O Hf O O O O O O O O Gd Dy O O Gd O O Dy O", "tags": "0111001110100100101001000110011000001110001100011101000001111011111110112112122221121222211112211221122221221212112122212112111222211211111212111111111111", "positions_angstrom": [[3.092, 1.121, 7.678], [1.647, 10.394, 11.302], [5.312, 5.926, 9.884], [6.756, 8.539, 11.143], [2.183, 6.984, 5.887], [3.866, 6.94, 7.928], [1.919, 2.418, 9.509], [10.602, 6.709, 10.791], [3.463, 3.282, 13.359], [9.058, 6.115, 8.596], [4.502, 10.062, 12.247], [5.565, 9.463, 7.52], [1.804, 0.98, 8.644], [0.471, 4.569, 9.236], [3.583, 2.873, 5.864], [0.832, 9.074, 6.526], [1.374, 4.554, 14.373], [8.568, 6.41, 7.086], [1.477, 10.286, 9.695], [7.041, 9.083, 8.081], [3.903, 4.361, 8.161], [4.602, 3.83, 15.76], [1.005, 6.893, 8.199], [4.42, 4.039, 6.647], [9.868, 6.897, 6.196], [7.258, 6.983, 11.307], [7.167, 0.817, 11.666], [9.535, 0.22, 5.517], [8.294, 2.97, 8.147], [11.519, -0.325, 17.155], [5.246, 8.673, 11.733], [8.001, 0.454, 6.05], [0.483, 0.132, 6.252], [3.167, 1.306, 6.073], [6.786, 10.088, 5.312], [8.024, 4.979, 6.463], [1.73, 3.955, 10.003], [9.574, 2.83, 10.705], [10.565, 2.611, 11.967], [7.524, 7.674, 7.328], [7.779, 2.079, 5.872], [0.487, 0.898, 7.699], [6.868, 8.864, 9.603], [10.059, 2.897, 13.455], [7.997, 10.326, 7.579], [5.934, 3.531, 6.854], [3.774, 6.914, 6.283], [8.183, 2.965, 9.797], [2.374, 4.439, 13.141], [0.844, 1.185, 11.928], [7.532, 3.424, 6.795], [7.441, 4.367, 10.181], [3.947, 5.738, 9.034], [5.308, 9.598, 5.923], [4.627, 8.132, 5.572], [0.841, 7.464, 6.675], [4.285, 0.281, 5.505], [7.913, 1.612, 12.807], [7.684, 9.729, 11.773], [1.22, 9.25, 12.348], [8.644, 9.747, 15.26], [4.343, 5.45, 5.819], [0.028, 6.158, 9.303], [6.475, 5.46, 10.919], [7.382, 1.608, 10.245], [3.241, 10.574, 11.391], [1.357, 3.743, 11.7], [2.794, 5.194, 10.068], [7.818, 4.016, 14.808], [1.712, 0.873, 5.441], [4.082, 2.634, 14.75], [9.883, 0.053, 14.598], [4.908, 2.464, 20.586], [7.427, 7.487, 16.738], [4.063, 4.081, 18.898], [10.108, 7.71, 22.54], [2.268, 7.88, 16.844], [11.405, 2.459, 22.169], [3.494, 7.712, 21.068], [6.157, 2.46, 22.17], [7.629, 9.46, 20.778], [5.424, 2.312, 18.558], [6.275, 5.991, 17.758], [10.158, 5.959, 20.583], [10.082, 9.384, 18.396], [10.108, 0.712, 22.54], [11.405, 5.959, 22.168], [11.406, 9.459, 22.169], [8.742, 0.71, 21.065], [6.404, 4.514, 16.181], [3.808, 7.86, 18.955], [8.531, 2.108, 14.578], [9.732, 6.09, 13.951], [10.157, 9.459, 20.583], [4.859, 7.713, 22.544], [10.2, 4.747, 15.419], [3.43, 0.636, 19.031], [4.859, 4.216, 22.545], [3.493, 4.213, 21.069], [4.453, 5.972, 18.434], [6.12, 8.93, 17.138], [2.05, 4.21, 22.591], [4.859, 0.713, 22.543], [10.109, 4.211, 22.541], [2.38, 5.962, 20.78], [6.188, 4.996, 12.395], [10.159, 2.46, 20.582], [7.302, 7.709, 22.589], [4.679, 1.208, 17.06], [7.63, 2.459, 20.78], [7.59, 0.495, 15.465], [6.156, 9.459, 22.17], [2.519, 1.028, 17.287], [0.741, 5.422, 16.959], [7.301, 0.71, 22.591], [7.803, 8.469, 14.682], [2.38, 2.46, 20.781], [2.38, 9.462, 20.78], [8.743, 4.21, 21.065], [5.387, 1.769, 14.452], [3.492, 0.711, 21.069], [10.004, 6.057, 18.359], [11.334, 7.734, 18.294], [8.742, 7.71, 21.066], [4.888, 9.721, 18.512], [6.428, 6.39, 15.339], [2.793, 1.653, 15.311], [4.908, 9.461, 20.585], [6.156, 5.959, 22.169], [7.629, 5.959, 20.778], [4.909, 5.963, 20.585], [9.267, 4.247, 18.94], [8.779, 7.713, 18.835], [2.051, 7.71, 22.593], [1.52, 8.133, 15.01], [6.203, 0.606, 19.061], [9.93, 2.49, 18.265], [8.788, 5.934, 16.683], [3.447, 6.369, 16.808], [2.051, 0.709, 22.593], [9.69, 2.829, 16.236], [7.301, 4.209, 22.591], [9.246, 0.7, 18.84], [3.486, 9.516, 16.735], [1.326, 2.37, 18.047], [0.914, 7.049, 12.839], [1.62, 10.165, 14.408], [2.71, 5.882, 12.613], [5.583, 0.716, 11.923], [7.612, 6.223, 13.571], [8.995, 9.068, 16.712], [6.856, 3.22, 17.608], [5.357, -0.128, 15.408], [3.967, 9.841, 13.752]]}, "notes_on_the_results": {"known_limit": "Where our DFT code holds a lanthanide's 4f shell in the core, it uses pslibrary's PAW files with an added f projector. That projector was set by agreement with VASP, so a repeat in VASP isn't wholly independent. "}, "run_times": ["melt and quench of 2 cells with the learned potential PET-MAD, 64 runs (154 atoms): 1,922 to 4,210 s each on 4 vCPUs (AMD EPYC, Intel Xeon).", "r²SCAN relaxation in VASP, 128 runs (154 atoms): 624 to 10,352 s each on 16 vCPUs (AMD EPYC, Intel Xeon).", "HSE06 single point in VASP, 4 runs (154 atoms): 999 to 1,909 s each on 16 vCPUs (AMD EPYC, Intel Xeon)."]}